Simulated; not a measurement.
{"formula": "Ca4Ta2O9", "space_group": "P2_1/c", "property": "point defect", "of": {"defect": "W on Ta's site", "site": ["Ta", "4e", 0.3322, 0.5105, 0.1641]}, "method": {"name": "r²SCAN supercell at one k-point, searched from several starting structures in PBEsol, relaxed in VASP, given its energies by single points in our DFT code, corrected for its size, and set against HSE06's band edges", "program": "VASP 6.6.1 for the supercells' structures, with our DFT code for their energies, our DFT code for the band edges and the permittivity, and pydefect 0.10.1 for the correction", "known_error": "Twenty donors' levels were 0.15 eV from measured ones on average, but the seven deeper than 0.1 eV were 0.4 off and the worst 1.4; formation energies were 0.5 eV off for Schottky and Frenkel pairs, nearly all in halides, and a like calculation of neutral oxygen vacancies was 0.8 eV off. All those tests but the oxygen vacancies' had VASP's energies for the supercells, and not our DFT code's. The cells weren't relaxed again in our DFT code, which would usually change the energies only slightly. A capture's relaxation and emission peak are more sensitive to that."}, "notes": ["Spin–orbit coupling is left out, though it is strong in the 5d shell of W, so any level or spin that involves that shell is less sure.", "The remaining notes are on the crystal's structure and ground state.", "In a wide-gap oxide of Ti, V, Nb, Ta, Mo or W, the gap in r²SCAN is typically 0 to 15% below the measured edge of absorption, by our tests."], "caution": "Some of these results are doubtful; see the notes after them.", "values": {"host_band_gap_eV": 5.58, "stable_charges": [1, 0, -1, -2], "further_charges_may_be_stable": true, "transition_levels": [{"charges": "+1/0", "above_valence_band_eV": 4.24, "below_conduction_band_eV": 1.34}, {"charges": "0/-1", "above_valence_band_eV": 4.73, "below_conduction_band_eV": 0.85}, {"charges": "-1/-2", "above_valence_band_eV": 5.08, "below_conduction_band_eV": 0.5}], "formation_energy_with_fermi_level_at_valence_band_top_eV": {"+1": -3.46, "0": 0.78, "-1": 5.51, "-2": 10.59, "-3": 16.96}, "formation_energy_with_fermi_level_in_mid_gap_eV": -0.67, "growth_for_these_energies": {"favours_the_defect": "most", "chemical_potentials_from_elements_at_0_K_eV": {"W": 0.0, "Ta": -2.91}, "in_equilibrium_with": ["elemental W", "solid CaWO₄ from the Materials Project", "solid Ca₃WO₆ from the Materials Project"]}, "unpaired_electrons": {"+1": 0, "0": 1, "-1": 2, "-2": 3}, "capture_of_a_carrier": {"charge_before": 0, "captures": "hole", "zero_phonon_line_eV": 4.24, "relaxation_energy_eV": null, "mean_phonon_energy_meV": null, "huang_rhys_factor": null, "classical_barrier_to_nonradiative_capture_eV": null, "emission_peak_if_radiative_eV": null, "emission_width_at_300_K_eV": null}}, "structure": {"cell": {"a": 9.807, "b": 5.519, "c": 17.046, "beta": 124.04}, "sites": [["Ca", "2a", 0, 0, 0], ["Ca", "2d", 0.5, 0, 0.5], ["Ca", "4e", 0.0463, 0.0196, 0.395], ["Ca", "4e", 0.2855, 0.5033, 0.7709], ["Ca", "4e", 0.3773, 0.0183, 0.0715], ["Ta", "4e", 0.174, 0.5079, 0.3358], ["Ta", "4e", 0.3322, 0.5105, 0.1641], ["O", "4e", 0.0458, 0.699, 0.7498], ["O", "4e", 0.1226, 0.6154, 0.4238], ["O", "4e", 0.172, 0.1702, 0.5533], ["O", "4e", 0.1979, 0.7039, 0.6293], ["O", "4e", 0.2236, 0.0923, 0.735], ["O", "4e", 0.2638, 0.2103, 0.4038], ["O", "4e", 0.378, 0.6783, 0.3987], ["O", "4e", 0.4434, 0.6183, 0.1069], ["O", "4e", 0.48, 0.2089, 0.2176]], "relaxed_in": "r²SCAN", "starting_structure": "a calculated one from the Materials Project"}, "ground_state": {"method": "r²SCAN", "program": "our DFT code", "energy_above_hull_meV_per_atom": 0, "magnetic_order": "none"}, "notes_on_the_results": {"notes": ["Charges from +1 to −3 were calculated, in a supercell of 120 atoms whose images lie 11.0 Å apart. There, at one mean-value k-point, away from Γ, VASP relaxed 22 defect structures with PBEsol, and then, with r²SCAN, the best at each charge that the defect held. A relaxation stops, often at its first step in the second functional, once it is predicted to gain under 4 meV more in the first or 8 meV in the second, and that gain is counted. One that runs out of steps may have up to 50 meV left. The size correction (after Kumagai and Oba) uses a static permittivity of 19 to 36 by axis. Of two sites it is on the one that is lowest at a charge of +1, by 0.00 eV in PBEsol. Its other charges were started only there, and on another site its levels may differ.", "Aligned by the mean electrostatic potential, HSE06's valence-band top lies 0.74 eV below r²SCAN's, and its conduction-band bottom 0.34 eV above r²SCAN's, whose gap is 4.50 eV with the supercell's settings. These values leave out spin–orbit coupling, which narrows the ground state's gap by 0.05 eV. Unless it is said below, a deep level stays put while those edges move, so its depth changes by that edge's shift.", "The formation energies and levels are from single points in our DFT code with r²SCAN, at the same k-point, on the structures that VASP relaxed: the perfect cell's and the defect's at charges of +1, 0, −1, −2 and −3. The elements' energies are our DFT code's too, as the chemical potentials are. The structures, the spins, the orbitals that decide which states count and the relaxation that follows a capture are VASP's. So are r²SCAN's own gap and band edges above, and the energy by which the perfect crystal traps a carrier, which therefore compares only roughly with the energies here.", "At a charge of +1, it has 6 O at 1.87 to 2.05 Å, where Ta had 6 O at 1.92 to 2.12 Å. At a charge of 0, with one unpaired electron and 79% of the atoms' spin on one W, it has 6 O at 1.88 to 2.11 Å, where Ta had 6 O at 1.92 to 2.12 Å. At a charge of −1, with two unpaired electrons and 81% of the atoms' spin on one W, it has 6 O at 1.95 to 2.13 Å, where Ta had 6 O at 1.92 to 2.12 Å. At a charge of −2, with three unpaired electrons and 77% of the atoms' spin on one W, it has 6 O at 2.02 to 2.12 Å, where Ta had 6 O at 1.92 to 2.12 Å.", "At a charge of 0 the defect can capture a hole from the valence-band top, which frees 4.24 eV. The energy that the atoms then give to phonons is too sensitive to the small forces that were left on the initial structure, so it isn't given, and nor is what follows from it. Any error in HSE06's gap passes into these energies. Transitions within W's own d or f shells weren't calculated. The hole is taken from its band's edge, though by this method it first traps itself in this crystal, by 1.06 eV, which would lower the zero-phonon line by as much.", "Where W has a partly filled d or f shell, its levels are less sure, since r²SCAN misplaces such a shell. At a charge of −3 a state with two unpaired electrons lay lowest in PBEsol, but had some of its charge in a band. So the one that was kept, with no unpaired electrons, may be an excited state, and that charge more stable than it seems.", "O₂ is taken as no richer than at 1000 K and 1 bar, and all else is at 0 K. With the Fermi level less than 3.46 eV above the valence-band top, or less than 0.28 eV below the conduction-band bottom, its energy is below zero, so it would form until it had pushed the Fermi level back.", "By this method, the last electron at a charge of −2 is bound hardly more deeply, if at all, than one that traps itself in the perfect crystal, which gains 0.35 eV with its self-interaction avoided. So it may belong or pass to the host, and that charge may not be stable. Each charge's spin was chosen at a k-point that splits degenerate levels, and in PBEsol unless another came close there, so a higher one may be the true one. Only the nearest neighbours are listed, so longer bonds may be left out. In such a compound of Ta, HSE06's gap may be too wide as well as too narrow, and the levels' depths err with it. The edges' error also passes into the formation energies of charged states, and of those with a shallow or localised carrier."]}, "run_times": {"this_property": ["Our DFT code, r²SCAN single point (60 atoms, 16 k-points): 13 s on 16 vCPUs (AMD EPYC).", "Our DFT code, HSE06 single point with band energies (60 atoms, 8 k-points, bands at 3 k-points): 5.3 min on 32 vCPUs (AMD EPYC).", "Our DFT code, r²SCAN single point with band energies (60 atoms, 30 k-points, bands at 4 k-points): 22 s on 16 vCPUs (AMD EPYC).", "Our DFT code, r²SCAN DFPT Γ-point phonons, permittivity and Born charges with their ground state (60 atoms, 16 k-points, further k-points of its own for the field's response): 6.3 min on 16 vCPUs (AMD EPYC).", "pydefect, finite-size charge corrections, 27 runs: 2 to 3 s each on 4 vCPUs (AMD EPYC), summing to 64 s.", "Our DFT code, r²SCAN single point, 6 runs (120 atoms, 1 k-point): from 19 s to 4.0 min (spin-polarised, charged cell) on 4 vCPUs (Intel Xeon), summing to 12 min.", "Its runs, timed or not, include those on the perfect crystal, and any on an element, but not those behind its hull of competing phases."]}}